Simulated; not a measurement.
{"formula": "CaPu2F7", "space_group": "R-3m", "property": "magnetic ground state among collinear orders", "method": {"name": "r²SCAN", "program": "dft", "known_error": "On compounds of Ce, Yb and the actinides in our tests, it told rightly whether a magnet has a net moment or is an antiferromagnet in 29 of 41, and gave moments to 30 of 43 that have no magnetic order."}, "notes": ["The moments are spins alone, and a site's is that within a sphere whose radius is about 0.4 of its atom's shortest bond.", "The values with spin–orbit coupling rest on a further run, with no atom moved and the spins started along c. All the others leave it out. A small change in an actinide's spin doesn't show that the coupling matters little.", "The polarisation is averaged over about 0.1 eV.", "A partly filled 5f shell has several states in r²SCAN, and a calculation can end in one that is up to 0.1 eV per atom above the lowest, with another gap and another ranking of the magnetic orders. In our tests, r²SCAN's volumes for metals with moments on plutonium ran from 6% too small to 10% too large.", "The moments on plutonium are the spins alone, without the orbital moment, which opposes the spin and is usually as large or larger. The real moments on plutonium, and their order, may be quite different, and in many such metals they vanish. With five 5f electrons plutonium's real moment is about 1 μB at most, and with six it is zero, so a larger spin here doesn't mean a larger real moment.", "Without a U, r²SCAN can turn an insulating oxide or halide with moments into a metal.", "r²SCAN can give a metal moments that are too large, or that the real one lacks, and can choose the wrong order."], "caution": "Some of these results are doubtful; see the notes after them.", "values": {"magnetic_order": "ferromagnetic", "kind_of_order_is_decided_in_this_method": false, "net_moment_μB_per_formula_unit": 11.0, "magnetisation_T": 0.8, "site_moments_μB": {"Pu": 4.71}, "spin_polarisation_at_fermi_level_percent": 100, "whole_band_gap_of_the_insulating_spin_eV": 7.54, "with_spin_orbit": {"sizes_of_spin_moments_μB": {"Pu": 4.55}, "net_spin_moment_μB_per_formula_unit": 10.73}, "without_it_on_the_same_k_points": {"sizes_of_spin_moments_μB": {"Pu": 4.71}, "net_spin_moment_μB_per_formula_unit": 11.0}, "list_of_orders": [{"order": "spins opposed in none of the Pu–Pu pairs at 4.10 Å, none at 4.58 Å and all at 6.89 Å", "energy_meV_per_magnetic_atom": 0.0}, {"order": "parallel spins", "energy_meV_per_magnetic_atom": 0}, {"order": "spins opposed in 1/3 of the Pu–Pu pairs at 4.10 Å, none at 4.58 Å and 1/6 at 6.89 Å", "energy_meV_per_magnetic_atom": 2.8}, {"order": "spins opposed in none of the Pu–Pu pairs at 4.10 Å, all at 4.58 Å and none at 6.89 Å", "energy_meV_per_magnetic_atom": 6.6}]}, "structure": {"cell": {"a": 4.101, "c": 33.146}, "sites": [["Ca", "3a", 0, 0, 0], ["Pu", "6c", 0, 0, 0.4309], ["F", "3b", 0, 0, 0.5], ["F", "6c", 0, 0, 0.0688], ["F", "6c", 0, 0, 0.2239], ["F", "6c", 0, 0, 0.3547]], "relaxed_in": "r²SCAN", "starting_structure": "a calculated one from the Alexandria database"}, "ground_state": {"method": "r²SCAN", "program": "dft", "energy_above_hull_meV_per_atom": 63}, "notes_on_the_results": {"notes": ["By their coarse meshes of k-points, the list's energies can be several meV off.", "The magnetic order is undecided, since the lowest states are too close to rank with confidence. One of them has opposed spins and no net moment, and the values are for another. The pairs that F bridges at over 140° are Pu–F–Pu at 4.58 Å (180°).", "This is the lowest state found from 13 collinear starts. The list's distances and energies, per Pu, are from rougher runs with fewer k-points, on the structure relaxed from parallel spins. With the full k-points, and relaxed only where that promised a gain, the best other state lies 0.2 meV per Pu higher. The list leaves out further states, from +7.0 up.", "It is a half-metal, with its gap in the minority spin. DFT can miss strong correlation in the 5f bands of plutonium, so the real states at the Fermi level may be quite different."]}}